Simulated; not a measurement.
{"formula": "TiAl5", "space_group": "Cmmm", "property": "optical response and colour of a metal", "method": {"name": "r²SCAN", "program": "dft", "known_error": "In our tests on 21 metals, its reflectance near 633 nm missed the measured one by 4 percentage points in the median, but by 19 to 28 in copper, TiN and AuAl₂, and in an earlier test by 38 in VN."}, "notes": ["The spectrum is that of independent particles, without local fields or spin–orbit coupling. The free electrons' damping isn't calculated, but taken as 0.1 eV. The transitions between bands are smeared by 0.1 eV, and their lifetimes, which would smooth peaks and dips, are left out.", "A reflectance is a flat surface's at normal incidence, and the colour is that of its mirror reflection in daylight. They and ε are means over polarisations. The film is free-standing and has that mean ε, and the sunlight is AM1.5G. The sphere is far smaller than the wavelength, and a value for a range is a mean over photon energy. The dip is the lowest clear local minimum from 390 to 750 nm, and its place is only rough.", "The lowest plasmon is taken as the first energy at which ε₁ rises through zero with an ε₂ under 2, or under 5 if that zero is sharp. The strongest peak of energy loss can lie far higher. Over 8 eV ε₁ often grazes zero, so the plasmon can be many eV wide, and another zero could have counted. Its energy hasn't been tested against measurement."], "structure": {"cell": {"a": 3.926, "b": 12.458, "c": 3.871}, "sites": [["Ti", "2a", 0, 0, 0], ["Al", "2c", 0.5, 0, 0.5], ["Al", "4i", 0, 0.3382, 0], ["Al", "4j", 0, 0.1675, 0.5]], "relaxed_in": "r²SCAN", "starting_structure": "a calculated one from the Alexandria database"}, "values": {"unscreened_plasma_energy_of_free_electrons_eV": 5.03, "least_unscreened_plasma_energy_over_polarisations_eV": 4.23, "polarisation_of_plasmon_and_onset": "along a", "lowest_plasmon_eV": 16.42, "interband_onset_eV": null, "reflectance_percent": {"450 nm": 66, "550 nm": 64, "633 nm": 62, "650 nm": 63}, "permittivity_at_633_nm": {"ε1": -1.5, "ε2": 32}, "dip_in_reflectance": {"wavelength_nm": 610, "reflectance_percent": 62}, "interband_ε2": {"0.5 eV": 77, "0.75 eV": 51, "1 eV": 55, "1.25 eV": 51, "1.5 eV": 36, "2 eV": 31, "3 eV": 21, "5 eV": 8.8}, "plasmonic_quality_−ε1/ε2_at_633_nm": 0.05, "colour_CIELAB": {"L*": 84, "a*": -2, "b*": -2, "C*": 2}, "sunlight_absorbed_by_an_opaque_piece_percent": 33, "daylight_through_a_10_nm_film_percent": 12, "width_of_hyperbolic_range_eV": 0.0, "absorption_of_a_small_sphere_in_water_um2_per_um3": {"400 to 700 nm": 9.1, "700 to 1350 nm": 3.4}, "mean_interband_ε2_from_800_to_2500_nm": 52}, "ground_state": {"method": "r²SCAN", "program": "dft", "energy_above_hull_meV_per_atom": 79, "magnetic_order": "none"}, "notes_on_the_results": {"notes": ["The free electrons' plasma energy is 5.03 eV (5.8 along a, 4.9 along b and 4.2 along c). The plasmon is given for light polarised along a, where the crystal conducts best. That polarisation's ε₁ first rises through zero at 1.66 eV, but with an ε₂ of 30 that is too damped to count as a plasmon. The lowest zero that is sharp, or has little loss, is the plasmon at 16.42 eV.", "Up to 8 eV, the mean ε₂ of the transitions between bands has a local peak of 21 at 4.0 eV. For light polarised along a, the ε₂ of the transitions between bands is already over 1 at 0.3 eV, the lowest energy that is looked at, so no onset is given. A clear window, in which it stays under 1 just above the plasmon, is looked for only where the plasmon lies under 5 eV.", "At 633 nm, by axis, ε is −2.7 + 33i along a, −6.4 + 31i along b and 4.7 + 32i along c. Depending on the polarisation, it reflects 63% along a, 64% along b and 59% along c, a contrast of 5 points.", "The absorption of a small sphere of it in water has no strong, clear peak between 0.5 and 5 eV, but rises to 34 μm² per μm³ by 5 eV. The sphere's plasmon needs ε₁ near −3.5 and a small ε₂.", "From 0.61 eV to 1.30 eV, ε₁ is negative for one polarisation and positive for another, and that is the widest of several such stretches. But to count as hyperbolic it has to be larger in size than ε₂ in both, and no such range is 0.05 eV wide. Within that stretch it comes nearest at 0.76 eV, where ε is −30 + 60i along a, −32 + 67i along b and 21 + 42i along c."]}, "run_times": {"this_property": ["r²SCAN single point with independent-particle optics (6 atoms, 648 k-points, 324-point k-mesh for the optics, 50 bands, k·p interpolation between the k-points): 45 s on 4 vCPUs (AMD EPYC)."]}}